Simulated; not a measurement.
{"formula": "Ca2PdZn3Ge4", "space_group": "P-4m2", "property": "Bader charges", "method": {"name": "r²SCAN, with Bader's analysis of the density", "program": "our DFT code", "known_error": "In our tests on over 100 crystals, our DFT code's and VASP's mean charges of an element differed by 0.01 e in the median, and by about 0.3 e at most, in perchlorates, where our DFT code's match a calculation with all the electrons."}, "notes": ["Sites are numbered by element in the order of the structure's list, and are given only where an element's atoms differ by 0.05 e or more.", "A Bader charge is not an oxidation state: in a salt it's usually smaller, and in an alloy it also counts how the atoms share the space.", "Our own script averages the atoms' charges, and gives any maximum of the density on a bond between two like atoms of a non-metal or metalloid to those atoms.", "Electrons between the atoms, as in an electride, count as an atom's unless the density has a maximum there."], "structure": {"cell": {"a": 4.221, "c": 10.653}, "sites": [["Ca", "2g", 0, 0.5, 0.2417], ["Pd", "1a", 0, 0, 0], ["Zn", "1b", 0.5, 0.5, 0], ["Zn", "2g", 0, 0.5, 0.6383], ["Ge", "1c", 0.5, 0.5, 0.5], ["Ge", "1d", 0, 0, 0.5], ["Ge", "2g", 0, 0.5, 0.8665]], "relaxed_in": "r²SCAN", "starting_structure": "a calculated one from the Alexandria database"}, "values": {"mean_charges_e": {"Ca": 1.42, "Pd": -0.68, "Zn": 0.01, "Ge": -0.55}, "charges_of_unlike_sites_e": {"Zn1": 0.21, "Zn2": -0.08, "Ge1": -0.48, "Ge2": -0.48, "Ge3": -0.62}, "mean_basin_volumes_Å3": {"Ca": 14.3, "Pd": 21.3, "Zn": 16.5, "Ge": 22.5}}, "ground_state": {"method": "r²SCAN", "program": "our DFT code", "energy_above_hull_meV_per_atom": 55, "magnetic_order": "none"}, "run_times": {"this_property": ["Our DFT code, r²SCAN single point with Bader charges (10 atoms, 486 k-points): 40 s on 4 vCPUs (AMD EPYC)."]}}